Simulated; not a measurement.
{"formula": "Sr2YFe2AlO7", "space_group": "Ima2", "property": "spontaneous polarisation and its reversal", "method": {"name": "r²SCAN+U (U = 2.5 eV on Fe), by the Berry phase along a path from a relaxed non-polar structure, at 0 K", "program": "The DFT code, with our own scripts for that structure, the path, the branch and the barrier", "known_error": "In our tests on 22 ferroelectric phases, the polarisation at 0 K was typically 28% from the one measured at finite temperature and usually too high, by half or more in all five with barriers under 5 meV per atom. At worst it was 6.6 times the measured one in SrBi₂Ta₂O₉ and 3.5 times in Sn₂P₂S₆, or 1.9 and 2.3 times other published values, which we took up only after seeing those misses. No measurement tests the barrier or the field."}, "notes": ["The polarisation is the change from the reference, a non-polar structure halfway to the reversed crystal, on the one branch that the Berry phase follows over 7 points of a path from there to the crystal, which are interpolated and not relaxed. It is the charge that this route carries, and one that moves other atoms, or turns whole molecules, can give another size or the opposite sign.", "The reference is the top of the path. Another route could be easier.", "References were sought only in the crystal's primitive cell. An antipolar order that needs a larger cell wasn't tried, and could lie far lower, even below the crystal.", "The remaining notes are on the crystal's structure and ground state.", "In our tests on oxides, the gap in r²SCAN with a U missed measured ones by 0.5 eV on average, and was about as often too wide as too narrow.", "r²SCAN+U can choose the wrong magnetic order, or give one to a crystal that really has none."], "caution": "Some of these results are doubtful; see the notes after them.", "structure": {"cell": {"a": 21.856, "b": 5.763, "c": 5.529}, "sites": [["Sr", "8c", 0.1558, 0.0207, 0], ["Y", "4a", 0, 0, 0.0243], ["Fe", "8c", 0.0812, 0.5049, 1.0072], ["Al", "4b", 0.25, 0.5719, 0.0086], ["O", "4b", 0.25, 0.6803, 0.3119], ["O", "8c", 0.063, 0.2017, 0.7775], ["O", "8c", 0.0724, 0.7037, 0.7208], ["O", "8c", 0.1806, 0.0693, 0.4604]], "relaxed_in": "r²SCAN+U (U = 2.5 eV on Fe)", "starting_structure": "a calculated one from the Materials Project"}, "values": {"spontaneous_polarisation_μC_per_cm2": 10.0, "switching_barrier_upper_bound_meV_per_atom": 27.9, "polar_well_depth_upper_bound_meV_per_atom": null, "ideal_switching_field_upper_bound_MV_per_cm": null, "its_components_along_the_axes_μC_per_cm2": {"c": 10.0}, "quanta_between_branches_μC_per_cm2": {"c": 25.4}, "shifts_along_the_polarisation_Å": {"Sr": 0.02, "Y": 0.15, "Fe": 0.06, "Al": 0.06, "O1": 0.36, "O2": 0.17, "O3": -0.15, "O4": -0.2}, "reference_band_gap_eV": 1.78, "reference_energy_above_the_crystal_meV_per_atom": null, "reference_structure": {"space_group": "Imma", "cell": {"a": 5.574, "b": 21.831, "c": 5.636}, "sites": [["Sr", "8h", 0, 0.1556, 0.9926], ["Y", "4a", 0, 0, 0], ["Fe", "8h", 0, 0.0773, 0.4977], ["Al", "4e", 0, 0.25, 0.4422], ["O", "4c", 0.25, 0.25, 0.25], ["O", "8g", 0.25, 0.068, 0.25], ["O", "8g", 0.25, 0.5638, 0.25], ["O", "8h", 0, 0.1797, 0.5837]]}}, "ground_state": {"method": "r²SCAN+U", "program": "dft", "energy_above_hull_meV_per_atom": 62, "magnetic_order": "antiferromagnetic"}, "notes_on_the_results": {"notes": ["Those differ slightly, which adds to the error of any difference between the runs, and can by itself fail a check.", "Relaxed with its symmetry held, the reference came out 27.9 meV per atom above the crystal. It is given with its own axes, origin and order of sites.", "The shifts of the crystal's sites run from the reference to the crystal, and are measured from the mean of the O atoms. The largest shift in any direction is 0.54 Å, of O.", "The ideal field, which is too unsure to be given as a value, came out as 55.0 MV/cm, from the path's steepest slope of the energy against the polarisation, with the whole crystal turning over at once. Real crystals switch at far lower fields, by moving the walls between domains, if they don't break down first.", "The path has a gap at every point that was calculated.", "Another reference, in space group I-42m, lies 77.0 meV per atom above the crystal. Its unrelaxed path's barrier is 77.0 meV per atom. By that route the polarisation would be 15.4 μC/cm² along −c, since other atoms end in other places, and so more or less charge is carried across the crystal.", "With a U this crystal's electrons have several states, which weren't searched again in the reference. That could therefore lie lower, so its energy, the well's depth and the field aren't given as values. Where a reference slides back into the crystal, it is relaxed again from a symmetric filling of the orbitals, which can leave it tens of meV per atom too high.", "The remaining notes are on the crystal's structure and ground state.", "The lowest calculated mixture of competing phases rests on the fitted energy of Fe, with which that metal's compounds are usually off by 0.1 eV for each of its atoms, and seldom by over 0.3. Alloys and other metal-rich compounds of Fe are left out in r²SCAN+U, and one of them might lower the mixture."]}, "run_times": {"this_property": ["r²SCAN+U relaxation, 5 runs (26 atoms, spin-polarised): from 29 s (25 k-points, 4 steps) to 72 s (147 k-points, 2 steps) on 16 vCPUs (Intel Xeon), summing to 4.0 min.", "r²SCAN+U single point, 2 runs (26 atoms, 147 k-points, spin-polarised): 51 to 55 s each on 16 vCPUs (Intel Xeon).", "r²SCAN+U single point with band energies, 4 runs (26 atoms, 147 k-points, spin-polarised): from 99 s (bands at 12 k-points) to 2.2 min (bands at 67 k-points) on 16 vCPUs (Intel Xeon), summing to 7.5 min.", "r²SCAN+U single point with Berry-phase polarisation, with its SCF unconverged, 2 runs (26 atoms, 5×5×5 k-mesh, spin-polarised): 5.7 to 6.4 min each on 16 vCPUs (Intel Xeon).", "r²SCAN+U single point with Berry-phase polarisation, 13 runs (26 atoms, 5×5×5 k-mesh, spin-polarised): 2.9 to 9.3 min each on 16 vCPUs, summing to 74 min.", "r²SCAN+U single point with Berry-phase polarisation, 5 runs (26 atoms, 5×5×5 k-mesh, spin-polarised): 51 to 65 s each on 16 vCPUs (Intel Xeon), summing to 4.7 min.", "Together these used 28 vCPU-hours."]}}